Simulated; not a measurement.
{"material": "Ru(0001) on Y₂SiO₅(−111) (X2 oxyorthosilicate structure)", "family": "metal films on oxides and halides", "design": {"metal": "Ru(0001)", "substrate": "Y2SiO5(-111)"}, "interface": "Ru(0001) on Y₂SiO₅(−111) (X2 oxyorthosilicate structure)", "metal_structure": "hcp", "model": "A clean film on a clean face, at 0 K. It is strained to a common cell with at least six of its atoms to a layer, and never to a smaller one or a multiple of that, even where the two lattices match, so it usually meets the face at many different sites. The work of adhesion is the work to part them, or twice the metal's surface energy if that is less. The contact angle follows from it by the Young–Dupré equation.", "method": "r²SCAN+rVV10 with PAW at 450 eV, in the DFT code. The learned potential PET-MAD searched for the face's reconstruction and the film's placing, and DFT relaxed the lowest that it found, with the ceramic's lower half held and the film's outer layers rigid. There is no dipole correction. Each material's crystal and surface energy, and an insulator's band edges, were calculated once beforehand, and aren't among this design's timed runs.", "check_against_measurements": {"summary": "The work of adhesion was compared with published wetting, mostly read at second hand (Harding 1970, Ogino 1973, Li 1992, Gladkikh 2015, and others). Nearly all is of liquid drops, whose works were divided by 0.78, the median ratio of the liquids' measured tensions to the calculated surface energies. On 46 pairs, changes were 0.73 J/m² off, against 0.84 for predicting none, but changes of substrate alone were no better than predicting none, and Fe, Co and Ni on silica came out about 1 J/m² too low. So the least change is supported only for a change of metal. A single contact angle, fitted to all pairs, does better, at 0.60. Pairs that reacted in the laboratory were left out, though some are allowed here, such as Ti on MgO. The angle was not scored, and the height and the barrier are unchecked. Three pairs that were found later, on Y₂O₃ and BaTiO₃, were missed by 0.4 to 0.6 J/m², and leave those figures nearly as they are. Only 16 of the listed crystals were compared, so the rest are unchecked, as are films of Sb, Bi and compounds.", "properties": {"work of adhesion": {"bar": "missed, with an error in a change of 0.73 J/m² where at most 0.45 was allowed, and 73% of signs right where 80% were needed", "least_change_taken_as_resolved": "0.8 J/m²"}}, "failed": {"a work of adhesion's change between two substrates": "an error in a change of 0.68 J/m², against a bar of 0.45 and 0.60 for predicting no change"}}, "work_of_adhesion_J_per_m2": 1.3, "work_to_part_J_per_m2": 1.3, "work_to_part_before_sides_relax_J_per_m2": 1.69, "work_to_part_by_PET_MAD_J_per_m2": 0.9, "given_back_as_sides_relax_J_per_m2": {"film": 0.09, "ceramic": 0.29}, "contact_angle_degrees": 127, "metal_surface_energy_J_per_m2": 3.24, "ceramic_surface_energy_mean_of_both_faces_J_per_m2": 1.4, "first_layer_above_highest_ceramic_atom_angstrom": 2.12, "first_layer_to_nearest_ceramic_atom": {"Ru–O": {"least_angstrom": 2.05, "mean_angstrom": 3.03, "film_atoms": 12, "film_atoms_near_the_least": 4, "near_means_within_angstrom": 0.35}, "Ru–Y": {"least_angstrom": 2.81, "mean_angstrom": 3.56, "film_atoms": 12, "film_atoms_near_the_least": 3, "near_means_within_angstrom": 0.35}, "Ru–Si": {"least_angstrom": 3.17, "mean_angstrom": 4.33, "film_atoms": 12, "film_atoms_near_the_least": 3, "near_means_within_angstrom": 0.35}}, "in_the_top_angstrom_of_a_cell_of_the_bare_face": "4 O and 2 Y", "area_angstrom2": 75.7, "film_principal_strains": [0.0221, -0.0188], "angle_as_laid_between_film_shortest_in_plane_bond_and_face_shortest_repeat_degrees": 0.0, "k_mesh": [3, 3, 1], "electron_barrier_with_HSE06_edges_eV": 2.94, "ceramic_HSE06_gap_on_its_mesh_eV": 6.59, "barrier_range_over_the_middle_atoms_eV": 0.63, "barrier_definition": "The bulk's HSE06 conduction edge, lined up on the electrostatic potential at the slab's middle atoms, less the slab's r²SCAN+rVV10 Fermi level. The range is the span of those atoms' line-ups. That span is between single sites of a thin, relaxed slab, and isn't the mean's error. In 173 test designs the innermost atoms alone moved the mean by at most about 0.25 eV.", "bulk_HSE06_and_r2SCAN_edges_seconds_on_16_CPUs": 223, "crystals": ["Y₂SiO₅ is indexed in C2/c, with a = 14.403 Å, b = 6.693 Å, c = 10.373 Å, β = 122.2°, as DFT relaxed it. It started from the Crystallography Open Database's entry 1542007, which PET-MAD relaxed first."], "structure_relaxed_by_PET_MAD": {"cell_angstrom": [[0.085, 7.94, 0.0], [-9.538, 0.0, 0.0], [0.0, 0.0, 30.105]], "elements": ["O", "O", "Y", "O", "O", "Y", "O", "Si", "O", "Y", "Y", "O", "O", "O", "Si", "O", "O", "Si", "O", "O", "O", "Y", "Y", "O", "Si", "O", "Y", "O", "O", "Y", "O", "O", "O", "O", "Y", "O", "O", "Y", "O", "Si", "O", "Y", "Y", "O", "O", "O", "Si", "O", "O", "Si", "O", "O", "O", "Y", "Y", "O", "Si", "O", "Y", "O", "O", "Y", "O", "O", "Ru", "Ru", "Ru", "Ru", "Ru", "Ru", "Ru", "Ru", "Ru", "Ru", "Ru", "Ru", "Ru", "Ru", "Ru", "Ru", "Ru", "Ru", "Ru", "Ru", "Ru", "Ru", "Ru", "Ru", "Ru", "Ru", "Ru", "Ru", "Ru", "Ru", "Ru", "Ru", "Ru", "Ru", "Ru", "Ru", "Ru", "Ru", "Ru", "Ru", "Ru", "Ru", "Ru", "Ru", "Ru", "Ru", "Ru", "Ru"], "positions_angstrom": [[-7.999, 5.93, 5.5], [-3.49, 0.671, 5.676], [-0.515, 5.414, 5.823], [-5.55, 6.91, 6.27], [-6.074, 1.439, 6.547], [-7.879, 0.114, 6.346], [-2.186, 4.026, 6.318], [-4.835, 0.364, 6.511], [-0.557, 7.296, 6.732], [-6.557, 5.156, 7.059], [-1.949, 1.122, 7.151], [-9.173, 1.95, 7.126], [-9.205, 4.611, 7.642], [-4.619, 4.204, 7.642], [-2.986, 4.218, 7.715], [-4.214, 0.438, 8.06], [-7.638, 6.921, 8.176], [-8.74, 3.122, 8.179], [-7.147, 3.366, 8.405], [-2.71, 2.829, 8.592], [-2.463, 5.534, 8.537], [-0.366, 6.321, 9.042], [-5.153, 2.339, 9.008], [-1.608, 0.215, 9.237], [-7.025, 7.272, 9.664], [-9.395, 2.911, 9.652], [-3.55, 7.168, 9.814], [-5.685, 6.387, 9.869], [-6.86, 0.904, 9.85], [-1.734, 2.018, 10.497], [-8.217, 6.623, 10.564], [-3.86, 1.212, 10.728], [-5.63, 3.368, 10.981], [-1.207, 5.72, 11.129], [-7.744, 2.522, 11.13], [-2.704, 3.586, 11.842], [-3.712, 6.096, 11.883], [-5.822, 5.289, 11.974], [-0.122, 1.695, 12.047], [-2.408, 5.14, 12.072], [-7.802, 4.257, 12.529], [-4.386, 2.16, 12.609], [-9.078, 6.026, 12.671], [-6.998, 6.916, 13.289], [-6.705, 1.697, 12.961], [-2.398, 1.228, 13.373], [-0.783, 1.398, 13.494], [-1.85, 5.445, 13.591], [-5.015, 4.066, 13.807], [-6.497, 0.366, 13.912], [-4.878, 0.296, 14.038], [-0.254, 7.821, 13.917], [-0.332, 2.535, 14.57], [-7.666, 3.266, 14.615], [-2.85, 7.29, 14.603], [-8.881, 5.129, 14.898], [-4.614, 4.162, 15.414], [-7.322, 0.829, 15.232], [-1.449, 4.328, 15.568], [-3.508, 3.032, 15.843], [-3.826, 5.558, 15.77], [-8.745, 7.129, 15.753], [-6.1, 3.98, 16.074], [-1.364, 6.675, 16.106], [-8.454, 5.415, 18.278], [-10.86, 6.755, 18.15], [-3.732, 5.505, 18.144], [-6.088, 6.788, 18.279], [-8.402, 8.127, 18.349], [-10.777, 9.422, 18.254], [-3.698, 8.116, 18.25], [-6.069, 9.379, 18.256], [-8.456, 10.727, 18.284], [-10.793, 4.085, 18.352], [-3.566, 10.727, 18.104], [-6.153, 4.105, 18.17], [-6.893, 5.437, 20.316], [-9.3, 6.762, 20.313], [-11.696, 5.47, 20.29], [-4.491, 6.764, 20.307], [-6.847, 8.097, 20.36], [-9.262, 9.426, 20.371], [-11.632, 8.083, 20.289], [-4.462, 9.448, 20.275], [-6.832, 10.751, 20.309], [-9.274, 4.13, 20.381], [-11.653, 10.726, 20.318], [-4.526, 4.128, 20.215], [-8.474, 5.444, 22.477], [-10.844, 6.768, 22.477], [-3.705, 5.444, 22.477], [-6.075, 6.768, 22.477], [-8.446, 8.091, 22.477], [-10.816, 9.414, 22.477], [-3.677, 8.091, 22.477], [-6.047, 9.414, 22.477], [-8.417, 10.738, 22.477], [-10.872, 4.121, 22.477], [-3.648, 10.738, 22.477], [-6.104, 4.121, 22.477], [-6.884, 5.444, 24.605], [-9.254, 6.768, 24.605], [-11.653, 5.444, 24.605], [-4.486, 6.768, 24.605], [-6.856, 8.091, 24.605], [-9.226, 9.414, 24.605], [-11.625, 8.091, 24.605], [-4.457, 9.414, 24.605], [-6.828, 10.738, 24.605], [-9.283, 4.121, 24.605], [-11.596, 10.738, 24.605], [-4.514, 4.121, 24.605]]}, "structure_relaxed_by_DFT": {"cell_angstrom": [[0.085, 7.94, 0.0], [-9.538, 0.0, 0.0], [0.0, 0.0, 30.105]], "elements": ["O", "O", "Y", "O", "O", "Y", "O", "Si", "O", "Y", "Y", "O", "O", "O", "Si", "O", "O", "Si", "O", "O", "O", "Y", "Y", "O", "Si", "O", "Y", "O", "O", "Y", "O", "O", "O", "O", "Y", "O", "O", "Y", "O", "Si", "O", "Y", "Y", "O", "O", "O", "Si", "O", "O", "Si", "O", "O", "O", "Y", "Y", "O", "Si", "O", "Y", "O", "O", "Y", "O", "O", "Ru", "Ru", "Ru", "Ru", "Ru", "Ru", "Ru", "Ru", "Ru", "Ru", "Ru", "Ru", "Ru", "Ru", "Ru", "Ru", "Ru", "Ru", "Ru", "Ru", "Ru", "Ru", "Ru", "Ru", "Ru", "Ru", "Ru", "Ru", "Ru", "Ru", "Ru", "Ru", "Ru", "Ru", "Ru", "Ru", "Ru", "Ru", "Ru", "Ru", "Ru", "Ru", "Ru", "Ru", "Ru", "Ru", "Ru", "Ru"], "positions_angstrom": [[-7.999, 5.93, 5.5], [-3.49, 0.671, 5.676], [-0.515, 5.414, 5.823], [-5.55, 6.91, 6.27], [-6.074, 1.439, 6.547], [-7.879, 0.114, 6.346], [-2.186, 4.026, 6.318], [-4.835, 0.364, 6.511], [-0.557, 7.296, 6.732], [-6.557, 5.156, 7.059], [-1.949, 1.122, 7.151], [-9.173, 1.95, 7.126], [-9.205, 4.611, 7.642], [-4.619, 4.204, 7.642], [-2.986, 4.218, 7.715], [-4.214, 0.438, 8.06], [-7.638, 6.921, 8.176], [-8.74, 3.122, 8.179], [-7.147, 3.366, 8.405], [-2.71, 2.829, 8.592], [-2.463, 5.534, 8.537], [-0.366, 6.321, 9.042], [-5.153, 2.339, 9.008], [-1.608, 0.215, 9.237], [-7.025, 7.272, 9.664], [-9.395, 2.911, 9.652], [-3.55, 7.168, 9.814], [-5.685, 6.387, 9.869], [-6.86, 0.904, 9.85], [-1.734, 2.018, 10.497], [-8.217, 6.623, 10.564], [-3.86, 1.212, 10.728], [-5.624, 3.366, 10.962], [-1.206, 5.724, 11.11], [-7.738, 2.521, 11.134], [-2.69, 3.587, 11.838], [-3.723, 6.079, 11.832], [-5.829, 5.287, 11.965], [-0.112, 1.662, 12.02], [-2.411, 5.149, 12.056], [-7.8, 4.256, 12.504], [-4.371, 2.161, 12.618], [-9.08, 6.027, 12.663], [-6.997, 6.911, 13.286], [-6.685, 1.691, 12.943], [-2.391, 1.224, 13.351], [-0.774, 1.389, 13.475], [-1.865, 5.479, 13.57], [-5.02, 4.085, 13.779], [-6.484, 0.362, 13.903], [-4.865, 0.283, 14.019], [-0.257, 7.817, 13.917], [-0.322, 2.543, 14.525], [-7.659, 3.263, 14.594], [-2.832, 7.315, 14.645], [-8.874, 5.116, 14.847], [-4.608, 4.168, 15.38], [-7.313, 0.829, 15.217], [-1.446, 4.323, 15.502], [-3.494, 3.037, 15.768], [-3.832, 5.563, 15.768], [-8.697, 7.102, 15.712], [-6.081, 3.961, 16.062], [-1.321, 6.624, 16.091], [-8.448, 5.399, 18.26], [-10.846, 6.737, 18.134], [-3.713, 5.48, 18.122], [-6.072, 6.776, 18.234], [-8.41, 8.127, 18.31], [-10.769, 9.408, 18.225], [-3.688, 8.109, 18.221], [-6.059, 9.364, 18.218], [-8.461, 10.718, 18.246], [-10.778, 4.074, 18.298], [-3.558, 10.72, 18.092], [-6.139, 4.099, 18.161], [-6.88, 5.438, 20.277], [-9.274, 6.76, 20.273], [-11.682, 5.446, 20.264], [-4.481, 6.763, 20.267], [-6.841, 8.08, 20.285], [-9.246, 9.416, 20.32], [-11.64, 8.079, 20.266], [-4.452, 9.426, 20.24], [-6.829, 10.737, 20.274], [-9.285, 4.121, 20.334], [-11.623, 10.729, 20.267], [-4.522, 4.114, 20.213], [-8.465, 5.437, 22.395], [-10.835, 6.761, 22.395], [-3.696, 5.437, 22.395], [-6.066, 6.761, 22.395], [-8.436, 8.084, 22.395], [-10.807, 9.408, 22.395], [-3.668, 8.084, 22.395], [-6.038, 9.408, 22.395], [-8.408, 10.731, 22.395], [-10.863, 4.114, 22.395], [-3.639, 10.731, 22.395], [-6.094, 4.114, 22.395], [-6.875, 5.437, 24.522], [-9.245, 6.761, 24.522], [-11.644, 5.437, 24.522], [-4.477, 6.761, 24.522], [-6.847, 8.084, 24.522], [-9.217, 9.408, 24.522], [-11.616, 8.084, 24.522], [-4.448, 9.408, 24.522], [-6.819, 10.731, 24.522], [-9.274, 4.114, 24.522], [-11.587, 10.731, 24.522], [-4.505, 4.114, 24.522]]}, "run_times": ["search of a film's placings with PET-MAD (112 atoms): 91 s on 16 vCPUs (AMD EPYC).", "r²SCAN+rVV10 relaxation of a slab, 5 runs (48 to 112 atoms): 41 to 399 s each on 16 vCPUs (AMD EPYC, Intel Xeon).", "r²SCAN+rVV10 levels of a slab (112 atoms): 65 s on 16 vCPUs (AMD EPYC)."]}